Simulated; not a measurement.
{"formula": "Si", "space_group": "Fd-3m", "property": "effective masses", "method": {"name": "r²SCAN without spin–orbit coupling or phonons, as the bare bands' conductivity masses, averaged over each edge's carriers at 300 K", "program": "The DFT code and BoltzTraP2 26.3.1", "known_error": "In our tests against HSE06 with spin–orbit coupling, r²SCAN's mean masses were 8% off for the electrons of 12 semiconductors and 13% off for the holes of nine, which were mostly too light."}, "notes": ["The distance to the next band is the least at one k-point, among the states within 0.1 eV of the edge.", "Coordinates of k are in the reciprocal axes of the conventional cell."], "structure": {"origin_choice": 2, "cell": {"a": 5.444}, "sites": [["Si", "8a", 0.125, 0.125, 0.125]], "relaxed_in": "r²SCAN", "starting_structure": "a measured one from the Crystallography Open Database"}, "values": {"electron_mass_mₑ": 0.28, "electron_density_of_states_mass_mₑ": 1.1, "effective_density_of_conduction_states_at_300_K_per_cm3": 2.9e+19, "conduction_bottom_at": "near k = (0.86, 0, 0)", "distance_to_the_next_conduction_band_eV": 0.13, "hole_mass_mₑ": 0.3, "hole_density_of_states_mass_mₑ": 1.2, "effective_density_of_valence_states_at_300_K_per_cm3": 3.1e+19, "valence_top_at": "Γ", "distance_to_the_next_valence_band_eV": 0.0}, "measured": ["The measured electron mass is 0.26 mₑ, a conductivity mass (quoted by Marsusi et al., arXiv:2209.13522, 2022).", "The measured electron mass is 0.191 mₑ, the transverse mass (quoted by Harada et al., Scientific Reports, 2025).", "The measured hole mass is 0.49 mₑ, for heavy holes (quoted by the Ioffe Institute's archive of semiconductors).", "Measured: electron mass 1.08 m_e (averaged value).", "Measured: electron mass 1.062 m_e (diamond, density-of-states).", "Measured: electron mass 1.1 m_e (averaged mass).", "Measured: hole mass 0.52 m_e.", "Measured: hole mass 0.5 m_e (single effective mass).", "Measured: hole mass 0.49 m_e (300 K)."], "ground_state": {"method": "r²SCAN", "program": "dft", "energy_above_hull_meV_per_atom": 0, "magnetic_order": "none"}, "notes_on_the_results": {"notes": ["Three bands meet at the valence top.", "The remaining notes are on the crystal's structure and ground state.", "At its size, the gap in r²SCAN is typically 20 to 40% too narrow, by our tests, and can be under half the real one."]}, "run_times": {"this_property": ["r²SCAN single point with band energies, 7 runs (2 atoms, 8×8×8 k-mesh): from 1 s (bands at 56 k-points) to 2 s (bands at 320 k-points) on 4 vCPUs (Intel Xeon), summing to 11 s.", "BoltzTraP2, band interpolation and Boltzmann transport (2 atoms, 5 bands, 657 irreducible k-points): 88 s on 4 vCPUs (AMD EPYC).", "Together these used 6.6 vCPU-minutes."]}}